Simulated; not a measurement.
{"formula": "BaCu6As4", "space_group": "I4/mmm", "property": "electric field gradients and quadrupole couplings", "method": {"name": "r²SCAN", "program": "dft", "known_error": "In our tests on 74 crystals, 83 quadrupole couplings of various elements lay typically 10% from the measured ones, and within 25% four times in five, though small ones can be far off."}, "notes": ["The gradients are for atoms at rest. Vzz is the tensor's principal value of largest size. A coupling is the size of eQVzz/h, for the isotope's tabulated quadrupole moment Q (Stone, IAEA, INDC(NDS)-0833, 2021). A site's number counts its element's sites in the structure's order."], "caution": "Some of these results are doubtful; see the notes after them.", "structure": {"cell": {"a": 4.055, "c": 23.917}, "sites": [["Ba", "2a", 0, 0, 0], ["Cu", "4d", 0, 0.5, 0.25], ["Cu", "8g", 0, 0.5, 0.1322], ["As", "4e", 0, 0, 0.1925], ["As", "4e", 0, 0, 0.4219]], "relaxed_in": "r²SCAN", "starting_structure": "a calculated one from the Alexandria database"}, "values": {"sites": {"Ba": {"Vzz_1e21_V_per_m2": -2.64, "asymmetry": 0.0, "isotope": "137Ba", "quadrupole_coupling_size_MHz": 15.1, "highest_NQR_line_MHz": 7.54}, "Cu1": {"Vzz_1e21_V_per_m2": -0.17, "asymmetry": 0.0, "Vzz_axis": "along c", "isotope": "63Cu", "quadrupole_coupling_size_MHz": 0.921, "highest_NQR_line_MHz": 0.461}, "Cu2": {"Vzz_1e21_V_per_m2": -2.5, "asymmetry": 0.28, "Vzz_axis": "at right angles to c", "isotope": "63Cu", "quadrupole_coupling_size_MHz": 13.3, "highest_NQR_line_MHz": 6.75}, "As1": {"Vzz_1e21_V_per_m2": 1.26, "asymmetry": 0.0, "isotope": "75As", "quadrupole_coupling_size_MHz": 9.49, "highest_NQR_line_MHz": 4.75}, "As2": {"Vzz_1e21_V_per_m2": null}}}, "ground_state": {"method": "r²SCAN", "program": "dft", "energy_above_hull_meV_per_atom": 42, "magnetic_order": "none"}, "notes_on_the_results": {"notes": ["In 10²¹ V/m², Vzz comes out as −0.3 (asymmetry 0.00) at As2. That isn't given as a value, since it changes much with the k-points.", "At Cu1, a coarser mesh of k-points changes the gradient by 21%.", "By Löwdin's projections, Cu1's d orbitals hold 9.73 electrons, and dxy + dx²−y² − (dxz + dyz)/2 − dz² is −0.01, with z along the axis of Vzz; Cu2's d orbitals hold 9.72 electrons, and dxy + dx²−y² − (dxz + dyz)/2 − dz² is +0.01, with z along the axis of Vzz. These counts move charge from anions to cations, so they compare only between sites with like neighbours, and to about 0.03 electron. A positive imbalance makes Vzz more positive, but uneven p orbitals, which aren't counted, often outweigh it.", "At Ba and As1, a coarser mesh of k-points may change the gradient by up to a quarter, or by 0.04 × 10²¹ V/m² where it is small."]}, "run_times": {"this_property": ["r²SCAN single point with electric field gradients (11 atoms, 1,024 k-points): 12 s on 16 vCPUs (AMD EPYC).", "r²SCAN single point with electric field gradients (11 atoms, 576 k-points): 26 s on 4 vCPUs (AMD EPYC).", "r²SCAN single point (11 atoms, 576 k-points): 39 s on 4 vCPUs (AMD EPYC).", "Together these used 7.5 vCPU-minutes."]}}